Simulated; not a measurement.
{"formula": "WRh2Pd", "space_group": "Pmmn", "property": "optical response and colour of a metal", "method": {"name": "r²SCAN", "program": "dft", "known_error": "In our tests on 21 metals, its reflectance near 633 nm missed the measured one by 4 percentage points in the median, but by 19 to 28 in copper, TiN and AuAl₂, and in an earlier test by 38 in VN."}, "notes": ["The spectrum is that of independent particles, without local fields or spin–orbit coupling. The free electrons' damping isn't calculated, but taken as 0.1 eV. The transitions between bands are smeared by 0.1 eV, and their lifetimes, which would smooth peaks and dips, are left out.", "A reflectance is a flat surface's at normal incidence, and the colour is that of its mirror reflection in daylight. They and ε are means over polarisations. The film is free-standing and has that mean ε, and the sunlight is AM1.5G. The sphere is far smaller than the wavelength, and a value for a range is a mean over photon energy. The dip is the lowest clear local minimum from 390 to 750 nm, and its place is only rough.", "The lowest plasmon is taken as the first energy at which ε₁ rises through zero with an ε₂ under 2, or under 5 if that zero is sharp. The strongest peak of energy loss can lie far higher. Over 8 eV ε₁ often grazes zero, so the plasmon can be many eV wide, and another zero could have counted. Its energy hasn't been tested against measurement."], "values": {"unscreened_plasma_energy_of_free_electrons_eV": 3.76, "least_unscreened_plasma_energy_over_polarisations_eV": 3.11, "polarisation_of_plasmon_and_onset": "along a", "lowest_plasmon_eV": 9.89, "interband_onset_eV": null, "reflectance_percent": {"450 nm": 65, "550 nm": 62, "633 nm": 59, "650 nm": 59}, "permittivity_at_633_nm": {"ε1": 14, "ε2": 36}, "dip_in_reflectance": {"wavelength_nm": 700, "reflectance_percent": 58}, "interband_ε2": {"0.5 eV": 65, "0.75 eV": 66, "1 eV": 51, "1.25 eV": 45, "1.5 eV": 36, "2 eV": 36, "3 eV": 35, "5 eV": 9.7}, "colour_CIELAB": {"L*": 83, "a*": -1, "b*": -3, "C*": 3}, "sunlight_absorbed_by_an_opaque_piece_percent": 37, "daylight_through_a_10_nm_film_percent": 9, "width_of_hyperbolic_range_eV": 0.0, "absorption_of_a_small_sphere_in_water_um2_per_um3": {"400 to 700 nm": 6.4, "700 to 1350 nm": 3.1}, "mean_interband_ε2_from_800_to_2500_nm": 52}, "structure": {"origin_choice": 2, "cell": {"a": 4.362, "b": 5.557, "c": 4.722}, "sites": [["W", "2a", 0.25, 0.25, 0.1786], ["Rh", "4e", 0.25, 0.0023, 0.6753], ["Pd", "2b", 0.25, 0.75, 0.1668]], "relaxed_in": "r²SCAN", "starting_structure": "a calculated one from the Alexandria database"}, "ground_state": {"method": "r²SCAN", "program": "dft", "energy_above_hull_meV_per_atom": 41, "magnetic_order": "none"}, "notes_on_the_results": {"notes": ["The free electrons' plasma energy is 3.76 eV (4.3 along a, 3.7 along b and 3.1 along c). The plasmon is given for light polarised along a, where the crystal conducts best. That polarisation's ε₁ first rises through zero at 0.62 eV, but with an ε₂ of 74 that is too damped to count as a plasmon. The lowest zero that is sharp, or has little loss, is the plasmon at 9.89 eV.", "Up to 8 eV, the mean ε₂ of the transitions between bands has a local peak of 42 at 2.3 eV. For light polarised along a, the ε₂ of the transitions between bands is already over 1 at 0.3 eV, the lowest energy that is looked at, so no onset is given. A clear window, in which it stays under 1 just above the plasmon, is looked for only where the plasmon lies under 5 eV.", "At 633 nm, depending on the polarisation, it reflects 59% along a, 58% along b and 60% along c, a contrast of 2 points.", "The absorption of a small sphere of it in water has no strong, clear peak between 0.5 and 5 eV, but rises to 42 μm² per μm³ by 5 eV. The sphere's plasmon needs ε₁ near −3.5 and a small ε₂.", "From 1.28 eV to 1.57 eV, ε₁ is negative for one polarisation and positive for another, and that is the widest of several such stretches. But to count as hyperbolic it has to be larger in size than ε₂ in both, and no such range is 0.05 eV wide. Within that stretch it comes nearest at 1.44 eV, where ε is −2.9 + 44i along a, 11 + 34i along b and 14 + 39i along c."]}, "run_times": {"this_property": ["r²SCAN single point with independent-particle optics (8 atoms, 504 k-points, 252-point k-mesh for the optics, 144 bands, k·p interpolation between the k-points): 1.7 min on 4 vCPUs (AMD EPYC)."]}}